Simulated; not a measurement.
{"molecule": "Ru(C6H6)(C4H6)", "what": "How (benzene)(butadiene)ruthenium ionises, takes up an electron and breaks into ions, in the gas", "formula": "C10H12Ru", "ligands": {"C6H6": "benzene", "C4H6": "butadiene"}, "about": "Each species is calculated as one molecule in vacuum, in its lowest form found. Molecules are chosen to fill series, and some have never been made.", "series": ["The ions of Ru(C4H6)L (L neutral), in the gas", "The ions of Ru(C6H6)L (L neutral), in the gas", "Ions by the loss of L from Ru(C4H6)L (L neutral), in the gas", "Ions by the loss of C6H6 from Ru(C6H6)L (L neutral), in the gas", "Ions by the loss of C4H6 from Ru(C4H6)L (L neutral), in the gas", "Ions by the loss of L from Ru(C6H6)L (L neutral), in the gas"], "method": {"program": "PySCF 2.15.1, with density fitting. Our own code converges most of its orbitals, by direct minimisation, moves the atoms, and does some of its sums in a faster order.", "structures": "Relaxed in ωB97X-D3(BJ) and def2-TZVP (def2-SVP on C and H past 12 atoms), with core potentials beyond Kr, and with diffuse s and p functions for an anion. Differences of its forces gave the harmonic vibrations. Hirshfeld's charges and spins rest on spherical, spin-restricted Hartree–Fock atoms in their ground configurations, with fractional fillings.", "search": "A neutral's shapes, conformers and spins were searched with the learned potential OrbMol-v2, and then with DFT. Each ion was relaxed in its likely spins, first in def2-SVP, from the neutral's structure, from forms that the potential proposed and, with up to 8 atoms, from stretched and bent ones. It's the lowest form that any start reached, even if its bonds changed. Other isomers weren't searched for, and may lie lower.", "energies": "Differences of single points on those structures, with all electrons and scalar relativity (X2C), in x2c-TZVPPall with diffuse s, p and d functions (on H, x2c-TZVPall with a diffuse s). Each electronic state is the lowest found in ωB97X-D3(BJ), and the other methods start from it. Open shells are unrestricted, and so is a singlet where that was found to lower it. The main method is ωB97M-V, whose VV10 term is added after convergence, and B2GP-PLYP is a double hybrid. Each species has the spin that is lowest in ωB97M-V, unless all three other functionals put another lower. PBE0, and r²SCAN more so, tend to spread a hole or an extra electron too widely, which makes such ions too stable. An anion counts only if it holds its electron, in ωB97M-V and at its own structure, since the energy of one that doesn't depends on the basis.", "shared_terms": "Every method's value includes the same spin–orbit shift, from two-component X2C with Boettger's screening, in a split-valence basis, with 30% exact and 70% non-collinear Slater exchange, whose spin part is scaled where a transition metal's spin would otherwise change. In tests that scaling itself lowered a state by up to 0.14 eV (2% of an ionisation energy), and which states had it isn't recorded. The shift can also miss much of a degenerate level's lowering, which matters most in small radicals of heavy metals. Adiabatic values and thresholds are for 0 K, with the same unscaled zero-point energies. Vertical ones have none. An affinity is positive where the anion lies below the neutral.", "neutrals_whose_search_was_refined_in_PBE0-D3(BJ)_in_dft": ["Ru(C6H6)(C4H6)", "Ru(C4H6)", "C6H6", "Ru(C6H6)", "1,3-C4H6"]}, "checks_against_measurements": ["On 24 measured vertical ionisation energies of transition metals' compounds (d⁰ and d¹⁰ halides and oxides, metallocenes and two carbonyls), ωB97M-V is off by a mean of 0.22 eV (2.3%), which passes the limit of 5% that was set beforehand, as do its trends. It had no case like this one, so this counts as unchecked.", "On 23 measured adiabatic ionisation energies of transition metals' compounds (small oxides, carbonyls, Cp compounds and three monofluorides), ωB97M-V is off by a mean of 0.22 eV (2.9%), which passes the limit of 5% that was set beforehand, as do its trends. It had no case like this one, so this counts as unchecked.", "On 36 measured adiabatic electron affinities of transition metals' compounds (mostly oxides and carbonyls, with only two halides), ωB97M-V is off by a mean of 0.20 eV (9.8%), which passes the limit of 12% that was set beforehand, as do its trends. It had no case like this one, so this counts as unchecked.", "On 14 measured vertical detachment energies (two thirds of them of metal halides' closed-shell anions), ωB97M-V is off by a mean of 0.13 eV (2.7%), but that is too few to judge. It gave no value for 1 more. Its mean signed error is -2.0%, and its largest is 0.22 eV. Its differences between related molecules are 17% off, and 5 of the 5 that are clearly not zero have the right sign. The other methods' mean errors are PBE0-D3(BJ) 11.1% on 14, r²SCAN-D4 15.0% on 14, B2GP-PLYP-D3(BJ) 5.4% on 14, CCSD(T) 1.2% on 14.", "On 16 measured thresholds of dissociative ionisation (of halomethanes, three hydrides and three carbonyls), ωB97M-V is off by a mean of 0.25 eV (2.1%), which passes the limit of 3% that was set beforehand, as do its trends. It had no case like this one, so this counts as unchecked.", "Vertical affinities and the other thresholds have no check of their own."], "check_of_the_search": "120 of these molecules, of up to 25 atoms, were drawn at random and calculated again from other starts, with twice the search. Of 63 main-group ones, 59 kept their ionisation energies and adiabatic affinity within 0.05 eV (about 0.5% of an ionisation energy), and in 1 a value changed by over 0.2 eV or only one search found the ion. Of 57 with a transition metal, 54 kept their ionisation energies and adiabatic affinity within 0.05 eV (about 0.5% of an ionisation energy), and in none a value changed by over 0.2 eV or only one search found the ion.", "check_in_a_second_code": "Psi4 1.11 repeated ωB97M-V's single points for 56 small molecules drawn at random, from its own first guess and with no search for the electronic state. Of 99 adiabatic ionisation energies and affinities, 88 agree within 0.02 eV (about 0.2% of an ionisation energy, or 1% of an affinity), and 9 differ by over 0.1 eV. In 8 of those Psi4's total energies are the higher, as they would be if it stopped in a higher state. The median difference is 0.3 meV. ", "ionisation": {"vertical_ionisation_energy": {"eV": {"ωB97M-V": 6.83, "PBE0-D3(BJ)": 6.83, "r²SCAN-D4": 6.86, "B2GP-PLYP-D3(BJ)": 7.18}, "agreement": "They agree on its sign, and span 0.35 eV (5% of ωB97M-V's).", "of_which_eV": {"spin–orbit": -0.01}}, "adiabatic_ionisation_energy": {"eV": {"ωB97M-V": 6.26, "PBE0-D3(BJ)": 6.3, "r²SCAN-D4": 6.34, "B2GP-PLYP-D3(BJ)": 6.63}, "agreement": "They agree on its sign, and span 0.37 eV (6% of ωB97M-V's).", "of_which_eV": {"zero-point": 0.01, "spin–orbit": 0.0}}, "the_ion's_relaxation_from_the_neutral's_structure_in_ωB97M-V_eV": -0.59, "the_orbital_that_is_emptied_in_ωB97M-V": {"percent_on": {"Ru 4d": 51, "C 2p": 41, "H 1s": 4}, "rms_radius_Å": 1.8, "without_that_electron_it_is_a": "doublet"}}, "attachment": {"adiabatic_electron_affinity": {"eV": {"ωB97M-V": -0.63, "PBE0-D3(BJ)": -0.54, "r²SCAN-D4": -0.42, "B2GP-PLYP-D3(BJ)": -0.74}, "agreement": "They agree on its sign, and span 0.32 eV (51% of ωB97M-V's).", "of_which_eV": {"zero-point": 0.16, "spin–orbit": 0.0}}, "anion's_vertical_detachment_energy": {"eV": {"ωB97M-V": 0.22, "PBE0-D3(BJ)": 0.29, "r²SCAN-D4": 0.32, "B2GP-PLYP-D3(BJ)": 0.08}, "agreement": "They agree on its sign, and span 0.24 eV (109% of ωB97M-V's).", "of_which_eV": {"spin–orbit": 0.0}}, "the_extra_electron's_orbital_in_the_relaxed_anion_in_ωB97M-V": {"percent_on": {"C 2p": 74, "Ru 4d": 14, "beyond the free atoms' filled and partly filled shells": 6}, "rms_radius_Å": 2.3, "without_that_electron_it_is_a": "singlet"}, "notes": ["At the neutral's structure, Ru(C6H6)(C4H6)⁻ isn't bound in these calculations, so no vertical affinity is given.", "In ωB97M-V the anion lies above the neutral and a free electron, so it's at best metastable."]}, "breaking": {"a_threshold_is": "The least energy that an electron has to bring, for two parts at rest in their lowest forms. An ion can appear later than that, since no barrier or rate of breaking is calculated, and attachment happens only at the molecule's resonances, which aren't calculated either. A negative threshold means that the step gives out energy. To break a bond into neutrals or an ion pair, an electron usually has to excite the molecule first, which can take several eV more than the energy given. Only the breaks that are listed were calculated, and another, such as one within a ligand or the loss of H2 or HX, may need less.", "breaks": [{"parts": [{"species": "Ru(C4H6)", "name": "(butadiene)ruthenium", "spins": {"Ru(C4H6)": "singlet", "Ru(C4H6)⁺": "doublet", "Ru(C4H6)⁻": "doublet"}, "in_ωB97M-V_eV": {"adiabatic ionisation energy": 6.31, "adiabatic electron affinity": 0.24}}, {"species": "C6H6", "name": "benzene", "spins": {"C6H6": "singlet", "C6H6⁺": "doublet"}, "in_ωB97M-V_eV": {"adiabatic ionisation energy": 9.08}, "notes": ["No form of C6H6⁻ was found that holds its electron and lies less than 1 eV above C6H6, in ωB97X-D3(BJ) and without zero-point energy."]}], "thresholds": [{"bond dissociation energy at 0 K": "Ru(C6H6)(C4H6) → Ru(C4H6) + C6H6", "eV": {"ωB97M-V": 2.95, "PBE0-D3(BJ)": 2.99, "r²SCAN-D4": 3.1, "B2GP-PLYP-D3(BJ)": 3.45}, "agreement": "They agree on its sign, and span 0.50 eV (17% of ωB97M-V's).", "of_which_eV": {"zero-point": -0.11, "spin–orbit": -0.01}}, {"dissociative ionisation": "e⁻ + Ru(C6H6)(C4H6) → Ru(C4H6)⁺ + C6H6 + 2 e⁻", "eV": {"ωB97M-V": 9.26, "PBE0-D3(BJ)": 9.28, "r²SCAN-D4": 9.4, "B2GP-PLYP-D3(BJ)": 9.88}, "agreement": "They agree on its sign, and span 0.62 eV (7% of ωB97M-V's).", "of_which_eV": {"zero-point": -0.07, "spin–orbit": -0.01}, "dissociation_energy_of_Ru(C6H6)(C4H6)⁺_into_these_in_ωB97M-V_eV": 3.0}, {"dissociative ionisation": "e⁻ + Ru(C6H6)(C4H6) → Ru(C4H6) + C6H6⁺ + 2 e⁻", "eV": {"ωB97M-V": 12.03, "PBE0-D3(BJ)": 12.05, "r²SCAN-D4": 12.11, "B2GP-PLYP-D3(BJ)": 12.59}, "agreement": "They agree on its sign, and span 0.56 eV (5% of ωB97M-V's).", "of_which_eV": {"zero-point": -0.17, "spin–orbit": -0.01}, "dissociation_energy_of_Ru(C6H6)(C4H6)⁺_into_these_in_ωB97M-V_eV": 5.77}, {"dissociative attachment": "e⁻ + Ru(C6H6)(C4H6) → Ru(C4H6)⁻ + C6H6", "eV": {"ωB97M-V": 2.71, "PBE0-D3(BJ)": 2.6, "r²SCAN-D4": 2.63, "B2GP-PLYP-D3(BJ)": 3.1}, "agreement": "They agree on its sign, and span 0.50 eV (18% of ωB97M-V's).", "of_which_eV": {"zero-point": -0.14, "spin–orbit": -0.01}, "dissociation_energy_of_Ru(C6H6)(C4H6)⁻_into_these_in_ωB97M-V_eV": 2.08}, {"ion pair": "e⁻ + Ru(C6H6)(C4H6) → Ru(C4H6)⁻ + C6H6⁺ + e⁻", "eV": {"ωB97M-V": 11.79, "PBE0-D3(BJ)": 11.66, "r²SCAN-D4": 11.64, "B2GP-PLYP-D3(BJ)": 12.24}, "agreement": "They agree on its sign, and span 0.60 eV (5% of ωB97M-V's).", "of_which_eV": {"zero-point": -0.2, "spin–orbit": -0.01}}]}, {"parts": [{"species": "Ru(C6H6)", "name": "(benzene)ruthenium", "spins": {"Ru(C6H6)": "triplet", "Ru(C6H6)⁺": "doublet", "Ru(C6H6)⁻": "quartet"}, "in_ωB97M-V_eV": {"adiabatic ionisation energy": 6.14, "adiabatic electron affinity": 0.26}}, {"species": "1,3-C4H6", "name": "1,3-butadiene", "spins": {"1,3-C4H6": "singlet", "1,3-C4H6⁺": "doublet"}, "in_ωB97M-V_eV": {"adiabatic ionisation energy": 8.76}, "notes": ["No form of 1,3-C4H6⁻ was found that holds its electron and lies less than 1 eV above 1,3-C4H6, in ωB97X-D3(BJ) and without zero-point energy."]}], "thresholds": [{"bond dissociation energy at 0 K": "Ru(C6H6)(C4H6) → Ru(C6H6) + 1,3-C4H6", "eV": {"ωB97M-V": 3.36, "PBE0-D3(BJ)": 3.48, "r²SCAN-D4": 3.64, "B2GP-PLYP-D3(BJ)": 3.91}, "agreement": "They agree on its sign, and span 0.55 eV (16% of ωB97M-V's).", "of_which_eV": {"zero-point": -0.12, "spin–orbit": 0.0}}, {"dissociative ionisation": "e⁻ + Ru(C6H6)(C4H6) → Ru(C6H6)⁺ + 1,3-C4H6 + 2 e⁻", "eV": {"ωB97M-V": 9.5, "PBE0-D3(BJ)": 9.75, "r²SCAN-D4": 9.97, "B2GP-PLYP-D3(BJ)": 10.27}, "agreement": "They agree on its sign, and span 0.77 eV (8% of ωB97M-V's).", "of_which_eV": {"zero-point": -0.08, "spin–orbit": -0.02}, "dissociation_energy_of_Ru(C6H6)(C4H6)⁺_into_these_in_ωB97M-V_eV": 3.24}, {"dissociative ionisation": "e⁻ + Ru(C6H6)(C4H6) → Ru(C6H6) + 1,3-C4H6⁺ + 2 e⁻", "eV": {"ωB97M-V": 12.11, "PBE0-D3(BJ)": 12.16, "r²SCAN-D4": 12.26, "B2GP-PLYP-D3(BJ)": 12.71}, "agreement": "They agree on its sign, and span 0.60 eV (5% of ωB97M-V's).", "of_which_eV": {"zero-point": -0.14, "spin–orbit": 0.0}, "dissociation_energy_of_Ru(C6H6)(C4H6)⁺_into_these_in_ωB97M-V_eV": 5.85}, {"dissociative attachment": "e⁻ + Ru(C6H6)(C4H6) → Ru(C6H6)⁻ + 1,3-C4H6", "eV": {"ωB97M-V": 3.1, "PBE0-D3(BJ)": 3.04, "r²SCAN-D4": 2.99, "B2GP-PLYP-D3(BJ)": 3.43}, "agreement": "They agree on its sign, and span 0.44 eV (14% of ωB97M-V's).", "of_which_eV": {"zero-point": -0.17, "spin–orbit": 0.0}, "dissociation_energy_of_Ru(C6H6)(C4H6)⁻_into_these_in_ωB97M-V_eV": 2.46}, {"ion pair": "e⁻ + Ru(C6H6)(C4H6) → Ru(C6H6)⁻ + 1,3-C4H6⁺ + e⁻", "eV": {"ωB97M-V": 11.85, "PBE0-D3(BJ)": 11.72, "r²SCAN-D4": 11.61, "B2GP-PLYP-D3(BJ)": 12.23}, "agreement": "They agree on its sign, and span 0.62 eV (5% of ωB97M-V's).", "of_which_eV": {"zero-point": -0.19, "spin–orbit": 0.0}}]}], "notes": ["In ωB97M-V the lowest dissociative ionisation here is e⁻ + Ru(C6H6)(C4H6) → Ru(C4H6)⁺ + C6H6 + 2 e⁻, at 9.26 eV. It's the lowest in the other methods too.", "In ωB97M-V the lowest dissociative attachment here is e⁻ + Ru(C6H6)(C4H6) → Ru(C4H6)⁻ + C6H6, at 2.71 eV. It's the lowest in the other methods too."]}, "structures": [{"species": "Ru(C6H6)(C4H6)", "spin": "singlet", "in_ωB97X-D3(BJ)": {"parts": [{"part": "Ru", "count": 1, "Hirshfeld_charge_e": 0.33}, {"part": "C6H6", "count": 1, "distances_Å": {"Ru–C": [2.186, 2.192, 2.193, 2.198, 2.216, 2.217]}, "Hirshfeld_charge_e": -0.02}, {"part": "C4H6", "count": 1, "distances_Å": {"Ru–C": [2.116, 2.116, 2.137, 2.137]}, "Hirshfeld_charge_e": -0.31}], "angles_degrees": {"C4H6–Ru–C6H6": [174]}, "zero_point_energy_eV": 5.254, "atoms_Å": "Ru 0.000 0.000 0.000; C 0.783 1.500 -1.395; C -0.622 1.426 -1.578; C -1.238 0.161 -1.794; C -0.434 -1.007 -1.927; C 0.969 -0.916 -1.740; C 1.597 0.334 -1.473; H 1.239 2.456 -1.134; H -1.232 2.324 -1.468; H -2.324 0.090 -1.884; H -0.900 -1.981 -2.087; H 1.570 -1.827 -1.745; H 2.673 0.394 -1.311; C 0.400 -1.530 1.437; C -0.938 -1.030 1.592; C -1.059 0.376 1.792; C 0.172 1.117 1.814; H 0.500 -2.564 1.087; H 1.175 -1.236 2.153; H -1.829 -1.644 1.428; H -2.044 0.853 1.783; H 0.089 2.209 1.766; H 1.002 0.770 2.439"}}, {"species": "Ru(C6H6)(C4H6)⁺", "spin": "doublet", "⟨S²⟩_in_ωB97M-V": 0.76, "starts_relaxed": {"by the learned potential": 30, "by DFT": 2}, "in_ωB97X-D3(BJ)": {"parts": [{"part": "Ru", "count": 1, "Hirshfeld_charge_e": 0.42, "Hirshfeld_spin": 0.69}, {"part": "C6H6", "count": 1, "distances_Å": {"Ru–C": [2.236, 2.236, 2.251, 2.251, 2.281, 2.301]}, "Hirshfeld_charge_e": 0.42, "Hirshfeld_spin": 0.1}, {"part": "C4H6", "count": 1, "distances_Å": {"Ru–C": [2.15, 2.15, 2.156, 2.156]}, "Hirshfeld_charge_e": 0.16, "Hirshfeld_spin": 0.21}], "angles_degrees": {"C4H6–Ru–C6H6": [163]}, "zero_point_energy_eV": 5.268, "atoms_Å": "Ru 0.000 0.000 0.000; C 0.658 1.508 -1.514; C -0.762 1.398 -1.591; C -1.366 0.146 -1.845; C -0.559 -1.011 -1.931; C 0.861 -0.904 -1.856; C 1.469 0.365 -1.706; H 1.118 2.478 -1.316; H -1.382 2.285 -1.443; H -2.454 0.062 -1.897; H -1.022 -1.993 -2.047; H 1.478 -1.802 -1.923; H 2.556 0.447 -1.638; C 0.162 -1.633 1.389; C -1.111 -1.037 1.530; C -1.230 0.377 1.731; C -0.076 1.190 1.789; H 0.213 -2.675 1.061; H 1.013 -1.304 1.998; H -2.017 -1.598 1.283; H -2.221 0.827 1.627; H -0.203 2.275 1.763; H 0.832 0.848 2.301"}}, {"species": "Ru(C6H6)(C4H6)⁻", "spin": "doublet", "⟨S²⟩_in_ωB97M-V": 0.76, "spins_relaxed": ["doublet", "quartet"], "starts_relaxed": {"by the learned potential": 26, "by DFT": 4}, "in_ωB97X-D3(BJ)": {"parts": [{"part": "Ru", "count": 1, "Hirshfeld_charge_e": 0.34, "Hirshfeld_spin": 0.16}, {"part": "C6H6", "count": 1, "distances_Å": {"Ru–C": [2.156, 2.189, 2.191, 2.226, 2.278, 2.622]}, "Hirshfeld_charge_e": -0.67, "Hirshfeld_spin": 0.78}, {"part": "C4H6", "count": 1, "distances_Å": {"Ru–C": [2.094, 2.099, 2.154, 2.156]}, "Hirshfeld_charge_e": -0.67, "Hirshfeld_spin": 0.07}], "angles_degrees": {"C4H6–Ru–C6H6": [175]}, "zero_point_energy_eV": 5.092, "atoms_Å": "Ru 0.000 0.000 0.000; C 0.953 1.648 -1.803; C -0.481 1.549 -1.525; C -1.200 0.344 -1.758; C -0.473 -0.882 -1.949; C 0.948 -0.849 -1.781; C 1.627 0.377 -1.550; H 1.465 2.565 -1.494; H -1.056 2.460 -1.326; H -2.295 0.334 -1.751; H -0.996 -1.830 -2.106; H 1.498 -1.793 -1.733; H 2.708 0.347 -1.386; C 0.499 -1.482 1.484; C -0.879 -1.056 1.586; C -1.097 0.348 1.749; C 0.088 1.183 1.798; H 0.666 -2.524 1.175; H 1.229 -1.133 2.228; H -1.730 -1.733 1.439; H -2.118 0.753 1.724; H -0.078 2.267 1.738; H 0.906 0.911 2.479"}}], "run_times": ["ωB97X-D3(BJ) relaxations of a neutral species, with its vibrations, and its single points in four functionals and with spin–orbit coupling, and its ions at that structure, its Hartree–Fock orbitals and its dipole in small fields, in PySCF (23 atoms): 1,161 s on 16 vCPUs (AMD EPYC).", "search over the ions' shapes, conformers and spins, with the learned potential OrbMol-v2, 5 runs (10 to 23 atoms): 37 to 235 s each on 4 vCPUs (AMD EPYC).", "ωB97X-D3(BJ) relaxations of a cation, with its vibrations, and its single points in four functionals and with spin–orbit coupling, in PySCF (23 atoms): 2,200 s on 16 vCPUs (AMD EPYC).", "ωB97X-D3(BJ) relaxations of an anion, with its vibrations, and its single points in four functionals and with spin–orbit coupling, in PySCF (23 atoms): 2,870 s on 16 vCPUs (AMD EPYC).", "ωB97X-D3(BJ) relaxations of a neutral species, with its vibrations, and its single points in four functionals and with spin–orbit coupling, and its ions at that structure, its Hartree–Fock orbitals and its dipole in small fields, in PySCF, 2 runs (11 to 13 atoms): 632 to 1,230 s each on 8 vCPUs (AMD EPYC, Intel Xeon).", "ωB97X-D3(BJ) relaxations of a cation, with its vibrations, and its single points in four functionals and with spin–orbit coupling, in PySCF, 2 runs (11 to 13 atoms): 621 to 905 s each on 8 vCPUs (AMD EPYC).", "ωB97X-D3(BJ) relaxations of an anion, with its vibrations, and its single points in four functionals and with spin–orbit coupling, in PySCF, 2 runs (11 to 13 atoms): 1,108 to 1,250 s each on 8 vCPUs (AMD EPYC).", "ωB97X-D3(BJ) relaxations of a neutral species, with its vibrations, and its single points in four functionals and with spin–orbit coupling, and its ions at that structure, its Hartree–Fock orbitals and its dipole in small fields, in PySCF, 2 runs (10 to 12 atoms): 207 to 692 s each on 4 vCPUs (AMD EPYC).", "ωB97X-D3(BJ) relaxations of a cation, with its vibrations, and its single points in four functionals and with spin–orbit coupling, in PySCF, 2 runs (10 to 12 atoms): 285 to 923 s each on 4 vCPUs (AMD EPYC).", "ωB97X-D3(BJ) relaxations of an anion, in PySCF, 2 runs (10 to 12 atoms): 63 to 112 s each on 4 vCPUs (AMD EPYC)."]}